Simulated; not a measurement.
{"formula": "La2Ni3Sb4", "space_group": "P-4m2", "property": "optical response and colour of a metal", "method": {"name": "r²SCAN", "program": "dft", "known_error": "In our tests on 21 metals, its reflectance near 633 nm missed the measured one by 4 percentage points in the median, but by 19 to 28 in copper, TiN and AuAl₂, and in an earlier test by 38 in VN."}, "notes": ["The spectrum is that of independent particles, without local fields or spin–orbit coupling. The free electrons' damping isn't calculated, but taken as 0.1 eV. The transitions between bands are smeared by 0.1 eV, and their lifetimes, which would smooth peaks and dips, are left out.", "A reflectance is a flat surface's at normal incidence, and the colour is that of its mirror reflection in daylight. They and ε are means over polarisations. The film is free-standing and has that mean ε, and the sunlight is AM1.5G. The sphere is far smaller than the wavelength, and a value for a range is a mean over photon energy.", "r²SCAN misplaces the f levels of La, so the transitions from or to them are unreliable.", "The lowest plasmon is taken as the first energy at which ε₁ rises through zero with an ε₂ under 2, or under 5 if that zero is sharp. The strongest peak of energy loss can lie far higher. Over 8 eV ε₁ often grazes zero, so the plasmon can be many eV wide, and another zero could have counted. Its energy hasn't been tested against measurement."], "structure": {"cell": {"a": 4.397, "c": 10.47}, "sites": [["La", "2g", 0, 0.5, 0.2565], ["Ni", "1a", 0, 0, 0], ["Ni", "1b", 0.5, 0.5, 0], ["Ni", "1c", 0.5, 0.5, 0.5], ["Sb", "2g", 0, 0.5, 0.607], ["Sb", "2g", 0, 0.5, 0.8868]], "relaxed_in": "r²SCAN", "starting_structure": "a guess, made by putting other elements into a known structure and scaling its cell"}, "values": {"unscreened_plasma_energy_of_free_electrons_eV": 3.53, "least_unscreened_plasma_energy_over_polarisations_eV": 3.26, "polarisation_of_plasmon_and_onset": "across c", "lowest_plasmon_eV": 14.89, "interband_onset_eV": null, "reflectance_percent": {"450 nm": 43, "550 nm": 45, "633 nm": 48, "650 nm": 48}, "permittivity_at_633_nm": {"ε1": 1.7, "ε2": 15}, "interband_ε2": {"0.5 eV": 34, "0.75 eV": 32, "1 eV": 27, "1.25 eV": 21, "1.5 eV": 19, "2 eV": 14, "3 eV": 11, "5 eV": 11}, "colour_CIELAB": {"L*": 73, "a*": 3, "b*": 3, "C*": 4}, "sunlight_absorbed_by_an_opaque_piece_percent": 49, "daylight_through_a_10_nm_film_percent": 34, "width_of_hyperbolic_range_eV": 0.0, "absorption_of_a_small_sphere_in_water_um2_per_um3": {"400 to 700 nm": 17, "700 to 1350 nm": 6.7}, "mean_interband_ε2_from_800_to_2500_nm": 26}, "ground_state": {"method": "r²SCAN", "program": "dft", "energy_above_hull_meV_per_atom": 36, "magnetic_order": "none"}, "notes_on_the_results": {"notes": ["The free electrons' plasma energy is 3.53 eV (3.7 across c and 3.3 along c). The plasmon is given for light polarised across c, where the crystal conducts best. That polarisation's ε₁ first rises through zero at 1.13 eV, but with an ε₂ of 18 that is too damped to count as a plasmon. The lowest zero that is sharp, or has little loss, is the plasmon at 14.89 eV.", "Up to 8 eV, the mean ε₂ of the transitions between bands has a local peak of 11 at 4.8 eV. For light polarised across c, the ε₂ of the transitions between bands is already over 1 at 0.3 eV, the lowest energy that is looked at, so no onset is given. A clear window, in which it stays under 1 just above the plasmon, is looked for only where the plasmon lies under 5 eV.", "At 633 nm, by axis, ε is 4.7 + 15i across c and −4.2 + 14i along c. Depending on the polarisation, it reflects 45% across c and 55% along c, a contrast of 10 points.", "The absorption of a small sphere of it in water has no strong, clear peak between 0.5 and 5 eV, but rises to 45 μm² per μm³ by 5 eV. The sphere's plasmon needs ε₁ near −3.5 and a small ε₂.", "From 1.14 eV to 2.43 eV, ε₁ is negative for one polarisation and positive for another, and that is the widest of several such stretches. But to count as hyperbolic it has to be larger in size than ε₂ in both, and no such range is 0.05 eV wide. Within that stretch it comes nearest at 1.88 eV, where ε is 4.9 + 15i across c and −5.2 + 14i along c."]}, "run_times": {"this_property": ["r²SCAN single point with independent-particle optics (9 atoms, 294 k-points, 147-point k-mesh for the optics, 166 bands, k·p interpolation between the k-points): 2.6 min on 4 vCPUs (AMD EPYC)."]}}